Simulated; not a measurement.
{"formula": "GeO2", "space_group": "P4_2/mnm", "property": "electric field gradients and quadrupole couplings", "method": {"name": "r²SCAN", "program": "dft", "known_error": "In our tests on 74 crystals, 83 quadrupole couplings of various elements lay typically 10% from the measured ones, and within 25% four times in five, though small ones can be far off."}, "notes": ["The gradients are for atoms at rest. Vzz is the tensor's principal value of largest size. A coupling is the size of eQVzz/h, for the isotope's tabulated quadrupole moment Q (Stone, IAEA, INDC(NDS)-0833, 2021).", "The remaining notes are on the crystal's structure and ground state.", "The gap in r²SCAN is typically 20 to 30% too narrow, by our tests."], "structure": {"cell": {"a": 4.411, "c": 2.87}, "sites": [["Ge", "2a", 0, 0, 0], ["O", "4f", 0.306, 0.306, 0]], "relaxed_in": "r²SCAN", "starting_structure": "a measured one from the Crystallography Open Database"}, "values": {"sites": {"Ge": {"Vzz_1e21_V_per_m2": -3.36, "asymmetry": 0.7, "isotope": "73Ge", "quadrupole_coupling_size_MHz": 15.9, "highest_NQR_line_MHz": 2.55}, "O": {"Vzz_1e21_V_per_m2": -13.0, "asymmetry": 0.09, "Vzz_axis": "at right angles to c", "isotope": "17O", "quadrupole_coupling_size_MHz": 8.07, "highest_NQR_line_MHz": 2.42}}}, "ground_state": {"method": "r²SCAN", "program": "dft", "energy_above_hull_meV_per_atom": 0, "magnetic_order": "none"}, "notes_on_the_results": {"notes": ["By Löwdin's projections, O's p orbital along the axis of Vzz holds 1.89 electrons, and the two across it 1.58 each on average. These counts move charge from anions to cations, so they compare only between sites with like neighbours, and to about 0.03 electron. They can explain a change of tens of percent in a gradient, but no smaller one."]}, "run_times": {"this_property": ["r²SCAN single point with electric field gradients (6 atoms, 648 k-points): 3 s on 4 vCPUs (AMD EPYC).", "r²SCAN single point (6 atoms, 648 k-points): 4 s on 4 vCPUs (AMD EPYC).", "Together these used 28 vCPU-seconds."]}}